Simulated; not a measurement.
{"formula": "MnInPaO6", "space_group": "P312", "property": "magnetic ground state among collinear orders", "method": {"name": "r²SCAN+U (U = 1.7 eV on Mn)", "program": "dft", "known_error": "On oxides and halides with a U in our tests, it told rightly whether a magnet has a net moment or is an antiferromagnet in 158 of 184, missed measured ordered moments by 0.3 μB on average, and gave an order to 10 of 11 that really have none."}, "notes": ["The moments are spins alone, and a site's is that within a sphere whose radius is about 0.4 of its atom's shortest bond.", "The values with spin–orbit coupling rest on a further run, with no atom moved and the spins started along c. All the others leave it out.", "Few compounds of Pa have been made, so a missing competing phase is likelier than usual.", "In our tests on oxides, the gap in r²SCAN with a U missed measured ones by 0.5 eV on average, and was about as often too wide as too narrow.", "With spin–orbit coupling a gap in r²SCAN+U is usually too narrow, so it needn't be nearer the real one than the gap without."], "caution": "Some of these results are doubtful; see the notes after them.", "values": {"magnetic_order": "antiferromagnetic", "kind_of_order_is_decided_in_this_method": true, "net_moment_μB_per_formula_unit": 0.0, "site_moments_μB": {"Mn": [2.66, -2.66]}, "with_spin_orbit": {"sizes_of_spin_moments_μB": {"Mn": 2.66}}, "without_it_on_the_same_k_points": {"sizes_of_spin_moments_μB": {"Mn": 2.66}}, "list_of_orders": [{"order": "the ground state's order (spins opposed in all of the Mn–Mn pairs at 4.74 Å and none at 5.19 Å)", "energy_meV_per_magnetic_atom": -2.3}, {"order": "spins opposed in all of the Mn–Mn pairs at 4.74 Å and 2/3 at 5.19 Å", "energy_meV_per_magnetic_atom": -2.2}, {"order": "spins opposed in half of the Mn–Mn pairs at 4.74 Å and 2/3 at 5.19 Å", "energy_meV_per_magnetic_atom": -2.0}, {"order": "spins opposed in none of the Mn–Mn pairs at 4.74 Å and 2/3 at 5.19 Å", "energy_meV_per_magnetic_atom": -1.4}, {"order": "parallel spins", "energy_meV_per_magnetic_atom": 0}]}, "structure": {"cell": {"a": 5.189, "c": 4.745}, "sites": [["Mn", "1a", 0, 0, 0], ["In", "1c", "1/3", "2/3", 0], ["Pa", "1f", "2/3", "1/3", 0.5], ["O", "6l", 0.3067, 0.0069, 0.7691]], "relaxed_in": "r²SCAN+U (U = 1.7 eV on Mn)", "starting_structure": "a calculated one from the Alexandria database"}, "ground_state": {"method": "r²SCAN+U", "program": "dft", "energy_above_hull_meV_per_atom": 69}, "notes_on_the_results": {"notes": ["By their coarse meshes of k-points, the list's energies can be several meV off.", "Spins are opposed in all of the Mn–Mn pairs at 4.74 Å and in none at 5.19 Å. The spins form alternating (001) layers, 4.7 Å apart.", "This is the lowest state found from six collinear starts. The list's distances and energies, per Mn, are from rougher runs with fewer k-points, on the structure relaxed from parallel spins. With the full k-points, and relaxed only where that promised a gain, this state lies 2.3 meV per Mn below parallel spins. Relaxing this order promised next to no gain, so its structure is the one to which the parallel start relaxed. The list leaves out the state without moments, which lies at +3174."]}}